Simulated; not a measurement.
{"material": "NiAl(110) on VB(111) (CrB structure)", "family": "metal films on borides", "design": {"metal": "NiAl(110)", "substrate": "VB(111)"}, "interface": "NiAl(110) on VB(111) (CrB structure)", "metal_structure": "caesium chloride", "model": "A clean film on a clean face, at 0 K. It is strained to a common cell with at least six of its atoms to a layer, and never to a smaller one or a multiple of that, even where the two lattices match, so it usually meets the face at many different sites. The work of adhesion is the work to part them, or twice the metal's surface energy if that is less. The contact angle follows from it by the Young–Dupré equation.", "method": "r²SCAN+rVV10 with PAW at 450 eV, in the DFT code. The learned potential PET-MAD searched for the face's reconstruction and the film's placing, and DFT relaxed the lowest that it found, with the ceramic's lower half held and the film's outer layers rigid. There is no dipole correction. Each material's crystal and surface energy, and an insulator's band edges, were calculated once beforehand, and aren't among this design's timed runs.", "check_against_measurements": {"summary": "The work of adhesion was compared with published wetting, mostly read at second hand (Samsonov 1973, Passerone 2006 and 2007, and others). Nearly all is of liquid drops, whose works were divided by 0.78, the median ratio of the liquids' measured tensions to the calculated surface energies. On 18 pairs, changes were 1.21 J/m² off, against 1.36 for predicting none. All 18 were calculated to wet fully, though 13 were measured at over 90°, perhaps on oxidised faces. Each value is then twice the metal's surface energy, whatever the substrate. With one disputed pair, Cu on TiB₂, the method is no better than predicting no change. The height is unchecked. Those pairs are all on TiB₂, ZrB₂ and HfB₂, so the other borides are unchecked, as are films of Sb, Bi and compounds.", "properties": {"work of adhesion": {"bar": "missed, with an error in a change of 1.21 J/m² where at most 0.45 was allowed, and 55% of signs right where 80% were needed", "least_change_taken_as_resolved": "1.3 J/m²"}}}, "warnings": ["The film is perfectly ordered, and none of its elements is let gather at a face. Its contact angle is only formal."], "work_of_adhesion_J_per_m2": 4.0, "work_to_part_J_per_m2": 4.06, "work_to_part_before_sides_relax_J_per_m2": 4.47, "work_to_part_by_PET_MAD_J_per_m2": 3.41, "given_back_as_sides_relax_J_per_m2": {"film": 0.32, "ceramic": 0.09}, "contact_angle_degrees": 0, "metal_surface_energy_J_per_m2": 2.0, "ceramic_surface_energy_mean_of_both_faces_J_per_m2": 3.82, "first_layer_above_highest_ceramic_atom_angstrom": 1.77, "first_layer_to_nearest_ceramic_atom": {"Al–B": {"least_angstrom": 2.27, "mean_angstrom": 2.37, "film_atoms": 3, "film_atoms_near_the_least": 3, "near_means_within_angstrom": 0.35}, "Al–V": {"least_angstrom": 2.63, "mean_angstrom": 2.7, "film_atoms": 3, "film_atoms_near_the_least": 3, "near_means_within_angstrom": 0.35}, "Ni–B": {"least_angstrom": 2.03, "mean_angstrom": 2.33, "film_atoms": 3, "film_atoms_near_the_least": 2, "near_means_within_angstrom": 0.35}, "Ni–V": {"least_angstrom": 2.32, "mean_angstrom": 2.49, "film_atoms": 3, "film_atoms_near_the_least": 2, "near_means_within_angstrom": 0.35}}, "in_the_top_angstrom_of_a_cell_of_the_bare_face": "2 B and 2 V", "area_angstrom2": 35.0, "film_principal_strains": [0.0501, -0.0388], "angle_as_laid_between_film_shortest_in_plane_bond_and_face_shortest_repeat_degrees": 52.7, "k_mesh": [5, 4, 1], "crystals": ["VB is indexed in Cmcm, with a = 3.025 Å, b = 7.993 Å, c = 2.954 Å, as DFT relaxed it. It started from the Crystallography Open Database's entry 2107291, which PET-MAD relaxed first.", "NiAl is indexed in Pm-3m, with a = 2.857 Å, as DFT relaxed it. It started from the Crystallography Open Database's entry 9008802, which PET-MAD relaxed first."], "structure_relaxed_by_PET_MAD": {"cell_angstrom": [[-3.203, 4.091, 0.0], [-5.344, -4.091, 0.0], [0.0, 0.0, 27.787]], "elements": ["B", "B", "V", "V", "V", "V", "B", "B", "B", "B", "V", "V", "V", "V", "B", "B", "B", "B", "V", "V", "V", "V", "B", "B", "B", "B", "V", "V", "V", "V", "B", "B", "B", "B", "V", "V", "V", "V", "B", "B", "Al", "Al", "Al", "Ni", "Ni", "Ni", "Al", "Al", "Al", "Ni", "Ni", "Ni", "Al", "Al", "Al", "Ni", "Ni", "Ni", "Al", "Al", "Al", "Ni", "Ni", "Ni"], "positions_angstrom": [[-3.172, 3.619, 5.5], [-4.243, -0.472, 5.5], [-5.368, -2.404, 5.672], [-4.297, 1.686, 5.672], [-2.092, 0.062, 6.098], [-6.365, 0.062, 6.098], [-2.204, 2.276, 6.079], [-3.275, -1.814, 6.079], [-3.124, 1.46, 7.49], [-4.195, -2.63, 7.49], [-3.235, 3.667, 7.68], [-4.306, -0.424, 7.68], [-6.374, -2.068, 8.067], [-5.303, 2.022, 8.067], [-2.199, 0.146, 8.267], [-6.472, 0.146, 8.267], [-7.41, -0.676, 9.541], [-3.137, -0.676, 9.541], [-3.236, 1.535, 9.714], [-4.307, -2.555, 9.714], [-5.302, -0.11, 10.132], [-1.025, -0.106, 10.137], [-6.471, -1.991, 10.303], [-5.397, 2.098, 10.296], [-2.067, 1.28, 11.598], [-6.341, 1.28, 11.586], [-7.503, -0.601, 11.779], [-3.224, -0.606, 11.772], [-5.309, -2.243, 12.2], [-4.23, 1.844, 12.187], [-5.41, -0.033, 12.345], [-1.122, -0.036, 12.362], [-6.333, -0.838, 13.693], [-2.024, -0.883, 13.672], [-2.195, 1.334, 13.802], [-6.432, 1.359, 13.796], [-3.156, 3.846, 14.235], [-4.206, -0.352, 14.118], [-5.416, -2.155, 14.412], [-4.258, 1.864, 14.372], [-2.246, -1.204, 15.972], [-1.335, 1.269, 16.288], [-6.034, -0.151, 16.034], [-3.756, 0.924, 16.18], [0.206, -0.828, 16.478], [-4.379, -2.278, 16.171], [-4.027, -0.736, 18.142], [-3.28, 1.906, 18.354], [-4.711, -3.47, 18.289], [-1.693, -0.147, 18.25], [-6.311, -1.42, 18.215], [-2.418, -2.761, 18.098], [-2.031, -1.459, 20.267], [-1.317, 1.268, 20.267], [-5.947, -0.096, 20.267], [-3.632, 0.586, 20.267], [0.284, -0.778, 20.267], [-4.346, -2.141, 20.267], [-3.989, -0.778, 22.287], [-3.276, 1.95, 22.287], [-4.703, -3.505, 22.287], [-1.674, -0.096, 22.287], [-6.304, -1.459, 22.287], [-2.388, -2.823, 22.287]]}, "structure_relaxed_by_DFT": {"cell_angstrom": [[-3.203, 4.091, 0.0], [-5.344, -4.091, 0.0], [0.0, 0.0, 27.787]], "elements": ["B", "B", "V", "V", "V", "V", "B", "B", "B", "B", "V", "V", "V", "V", "B", "B", "B", "B", "V", "V", "V", "V", "B", "B", "B", "B", "V", "V", "V", "V", "B", "B", "B", "B", "V", "V", "V", "V", "B", "B", "Al", "Al", "Al", "Ni", "Ni", "Ni", "Al", "Al", "Al", "Ni", "Ni", "Ni", "Al", "Al", "Al", "Ni", "Ni", "Ni", "Al", "Al", "Al", "Ni", "Ni", "Ni"], "positions_angstrom": [[-3.172, 3.619, 5.5], [-4.243, -0.472, 5.5], [-5.368, -2.404, 5.672], [-4.297, 1.686, 5.672], [-2.092, 0.062, 6.098], [-6.365, 0.062, 6.098], [-2.204, 2.276, 6.079], [-3.275, -1.814, 6.079], [-3.124, 1.46, 7.49], [-4.195, -2.63, 7.49], [-3.235, 3.667, 7.68], [-4.306, -0.424, 7.68], [-6.374, -2.068, 8.067], [-5.303, 2.022, 8.067], [-2.199, 0.146, 8.267], [-6.472, 0.146, 8.267], [-7.41, -0.676, 9.541], [-3.137, -0.676, 9.541], [-3.236, 1.535, 9.714], [-4.307, -2.555, 9.714], [-5.302, -0.109, 10.121], [-1.023, -0.107, 10.127], [-6.471, -1.991, 10.302], [-5.402, 2.099, 10.295], [-2.065, 1.271, 11.584], [-6.342, 1.274, 11.576], [-7.51, -0.605, 11.764], [-3.232, -0.613, 11.76], [-5.311, -2.248, 12.187], [-4.231, 1.845, 12.155], [-5.413, -0.04, 12.325], [-1.123, -0.038, 12.351], [-6.335, -0.844, 13.689], [-2.025, -0.887, 13.667], [-2.186, 1.322, 13.766], [-6.431, 1.352, 13.764], [-3.152, 3.817, 14.235], [-4.202, -0.339, 14.105], [-5.41, -2.155, 14.4], [-4.26, 1.861, 14.328], [-2.244, -1.161, 15.949], [-1.332, 1.321, 16.257], [-6.007, -0.105, 16.052], [-3.735, 1.016, 16.127], [0.204, -0.747, 16.497], [-4.366, -2.265, 16.136], [-4.035, -0.684, 18.089], [-3.281, 1.932, 18.323], [-4.706, -3.404, 18.274], [-1.688, -0.105, 18.223], [-6.32, -1.381, 18.193], [-2.422, -2.699, 18.06], [-2.028, -1.422, 20.232], [-1.314, 1.305, 20.232], [-5.944, -0.058, 20.232], [-3.629, 0.623, 20.232], [0.287, -0.74, 20.232], [-4.343, -2.104, 20.232], [-3.986, -0.74, 22.253], [-3.272, 1.987, 22.253], [-4.7, -3.467, 22.253], [-1.671, -0.058, 22.253], [-6.301, -1.422, 22.253], [-2.385, -2.786, 22.253]]}, "work_of_adhesion_is_capped": "The calculated work to part is larger than the metal's own work of cohesion, so the work of adhesion is the latter. The work to part is the interface's, and a margin of under about 0.1 J/m² doesn't settle which would break first.", "run_times": ["search of a film's placings with PET-MAD (64 atoms): 46 s on 16 vCPUs (AMD EPYC).", "r²SCAN+rVV10 relaxation of a slab, 5 runs (24 to 64 atoms): 25 to 89 s each on 16 vCPUs (AMD EPYC, Intel Xeon)."]}